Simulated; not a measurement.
{"material": "KTa₀.₇₅Nb₀.₂₅O₃/Ba₀.₅Pb₀.₅Hf₀.₇₅Ti₀.₂₅O₃ on PrScO₃(001)", "family": "junctions of perovskite oxides", "design": {"substrate": "PrScO3", "face": "001", "first": "KTa0.75Nb0.25O3", "second": "Ba0.5Pb0.5Hf0.75Ti0.25O3"}, "junction": "KTa₀.₇₅Nb₀.₂₅O₃/Ba₀.₅Pb₀.₅Hf₀.₇₅Ti₀.₂₅O₃ on PrScO₃(001)", "structure": "perovskite", "substrate": "PrScO₃", "face": "(001)", "method": {"program": "dft", "version": "0.2.0 for most permittivities and relaxations of superlattices", "settings": "PAW at 520 eV. Each layer is relaxed in r²SCAN as a strained bulk crystal. Its band edges are those of a dielectric-dependent hybrid, which is PBE0 with its share of exact exchange set once to the inverse of the layer's electronic permittivity in r²SCAN. r²SCAN adds the shifts from a finer k-mesh and from spin–orbit coupling. The potentials at the atoms of an r²SCAN superlattice line up the two layers, whose middles are held while the interfaces relax, and the barriers are the mean of its two interfaces'."}, "check_against_measurements": {"summary": "The barrier for holes was compared with five measured junctions (Schafranek et al., 2011; Treske et al., 2015; Baniecki et al., 2017; Kim et al., 2019; Hoffmann et al., 2026), which are too few for a verdict. Two of the five are photoemission values that their authors think 0.3 and 0.4 eV too small, and two more junctions were left out since laboratories disagree. Its mean error was 0.58 eV in a value, more than the measured values' mean size of 0.34 eV, and 0.43 eV in a change between two junctions, which beats predicting no change (0.73 eV) only through one of the five. Two barriers calculated as 1.1 eV were measured as 0.16 and 0.30 eV, and one calculated as −0.54 eV as 0.15 eV. HSE06, which hadn't been chosen beforehand, did better on the same five, with 0.37 eV in a value and 0.16 eV in a change. The barrier for electrons did worse than predicting no change, with a mean error of 1.2 eV on six junctions, whose values were derived from valence offsets and gaps, or from tunnelling fits that their authors call underestimates (Kim et al., 2017 and 2019; Cho et al., 2021). Alloys and the gaps are unchecked.", "properties": {"barrier for holes": {"bar": "missed, with too few cases, an error in a change of 0.43 eV, against a bar of 0.35 and 0.73 for predicting no change, and an error in a value of 0.58 eV, against a bar of 0.17", "least_change_taken_as_resolved": "0.75 eV"}}, "failed": {"barrier for electrons": "an error in a change of 0.83 eV, against a bar of 0.13 and 0.27 for predicting no change"}}, "warnings": "An alloy is one small ordered cell, the interfaces are undoped, and the atoms don't vibrate. Whether a layer could be grown, or would relax its strain, separate or take another structure, is untested. Each bulk layer keeps a centre of inversion, so a ferroelectric is calculated unpolarised. The superlattice's free planes can polarise. In five junctions with a titanate, barring their moves in the plane changed the r²SCAN line-up by up to 0.05 eV. Relaxed in the DFT code's r²SCAN, eleven alloys' lattice constants lay from 0.1% below to 0.8% above the interpolated ones, so an alloy's strains can be out by that much. Two B cations in equal amounts are in rock-salt order, whose gap may be far from a random alloy's. The layers share an AO plane at one interface and a BO₂ plane at the other, and the barriers are the mean of the two. Those planes leave no charge even where the cations' valences differ, so any electron gas is left out.", "definitions": "The barrier for electrons is the second layer's conduction edge less the first's, and that for holes is the first's valence edge less the second's. Of the four methods, the last is the result, and the only one that the check against measurements speaks of. The substrate only sets the lattice in the plane. Strain is positive under tension, against a lattice that in an alloy is interpolated linearly between calculated ones.", "barriers_from_the_first_layer_into_the_second_eV": {"r²SCAN": {"electrons": 0.764, "holes": -0.324}, "HSE06": {"electrons": 0.945, "holes": -0.562}, "dielectric-dependent hybrid": {"electrons": 0.876, "holes": -0.555}, "that hybrid with spin–orbit coupling": {"electrons": 0.901, "holes": -0.561}}, "calculated_alignment": "staggered (type II)", "layers": [{"material": "KTa₀.₇₅Nb₀.₂₅O₃", "is_an_ordered_model_of_an_alloy": true, "strains_along_the_cell_vectors_in_the_plane_percent": [1.12, 1.12], "principal_strains_in_the_plane_percent": [1.12, 1.12], "strain_along_the_growth_percent": -0.39, "mean_bonds_A": {"Ta–O": 2.007, "Nb–O": 2.01}, "mean_B_O_B_angles_degrees": {"in the plane": 180.0, "across the plane": 180.0}, "electronic_permittivity_r2scan": 5.15, "share_of_exact_exchange": 0.194, "orbitals_of_the_edges_r2scan": {"valence": {"O 2p": 1.0}, "conduction": {"Ta 5d": 0.435, "Nb 4d": 0.559}}, "gap_eV": {"r²SCAN": 2.22, "HSE06": 3.137, "dielectric-dependent hybrid": 3.402, "that hybrid with spin–orbit coupling": 3.356}, "structure_before_relaxing_A": {"symbols": ["O", "O", "O", "O", "O", "O", "O", "O", "O", "O", "O", "O", "Ta", "Ta", "Ta", "Nb", "K", "K", "K", "K"], "cell": [[5.708, 0.0, 0.0], [0.0, 5.708, 0.0], [0.0, 0.0, 7.930017]], "positions": [[1.2843, 1.5697, -0.198256], [4.1383, 1.2843, 0.198256], [1.5697, 4.4237, -0.198256], [4.4237, 4.1383, 0.198256], [0.285392, 0.0, 1.982504], [2.568608, 2.854, 1.982504], [1.2843, 1.5697, 4.163265], [4.1383, 1.2843, 3.766752], [1.5697, 4.4237, 4.163265], [4.4237, 4.1383, 3.766752], [-0.285392, 0.0, 5.947513], [3.139392, 2.854, 5.947513], [0.0, 0.0, 0.0], [2.854, 2.854, 0.0], [0.0, 0.0, 3.965009], [2.854, 2.854, 3.965009], [2.854, 0.0, 1.982504], [0.0, 2.854, 1.982504], [2.854, 0.0, 5.947513], [0.0, 2.854, 5.947513]]}, "structure_after_relaxing_A": {"symbols": ["O", "O", "O", "O", "O", "O", "O", "O", "O", "O", "O", "O", "Ta", "Ta", "Ta", "Nb", "K", "K", "K", "K"], "cell": [[5.708, 0.0, 0.0], [0.0, 5.708, 0.0], [1e-06, 1.6e-05, 7.951824]], "positions": [[1.427239, 1.427274, 7.951802], [4.280757, 1.427253, 1.9e-05], [1.427244, 4.280763, 7.951806], [4.280763, 4.280742, 2.2e-05], [6e-06, -1e-06, 1.987074], [2.853982, 2.853997, 1.987595], [1.424915, 1.424912, 3.975931], [4.283085, 1.42491, 3.975891], [1.424917, 4.283106, 3.975933], [4.283086, 4.283104, 3.975894], [5.707996, 1.6e-05, 5.96475], [2.854019, 2.854018, 5.96423], [0.0, -0.0, -0.0], [2.854, 2.854, -0.0], [1e-06, 8e-06, 3.975912], [2.854001, 2.854008, 3.975912], [2.85399, -1.4e-05, 1.991461], [2e-06, 2.853987, 1.991486], [2.854012, 3e-05, 5.960363], [-1e-06, 2.854028, 5.960339]]}}, {"material": "Ba₀.₅Pb₀.₅Hf₀.₇₅Ti₀.₂₅O₃", "is_an_ordered_model_of_an_alloy": true, "strains_along_the_cell_vectors_in_the_plane_percent": [-1.54, -1.54], "principal_strains_in_the_plane_percent": [-1.54, -1.54], "strain_along_the_growth_percent": 1.68, "mean_bonds_A": {"Hf–O": 2.076, "Ti–O": 1.986}, "mean_B_O_B_angles_degrees": {"in the plane": 167.6, "across the plane": 172.6}, "electronic_permittivity_r2scan": 5.38, "share_of_exact_exchange": 0.186, "orbitals_of_the_edges_r2scan": {"valence": {"O 2p": 0.776, "Pb 6s": 0.215}, "conduction": {"O 2p": 0.016, "Hf 5d": 0.215, "Ti 3d": 0.748, "Pb 6p": 0.015}}, "gap_eV": {"r²SCAN": 2.661, "HSE06": 3.52, "dielectric-dependent hybrid": 3.723, "that hybrid with spin–orbit coupling": 3.696}, "structure_before_relaxing_A": {"symbols": ["O", "O", "O", "O", "O", "O", "O", "O", "O", "O", "O", "O", "Hf", "Hf", "Hf", "Ti", "Ba", "Pb", "Ba", "Pb"], "cell": [[5.708, 0.0, 0.0], [0.0, 5.708, 0.0], [0.0, 0.0, 8.274457]], "positions": [[1.2843, 1.5697, -0.206866], [4.1383, 1.2843, 0.206866], [1.5697, 4.4237, -0.206866], [4.4237, 4.1383, 0.206866], [0.285393, 0.0, 2.068614], [2.568607, 2.854, 2.068614], [1.2843, 1.5697, 4.344095], [4.1383, 1.2843, 3.930362], [1.5697, 4.4237, 4.344095], [4.4237, 4.1383, 3.930362], [-0.285393, 0.0, 6.205843], [3.139393, 2.854, 6.205843], [0.0, 0.0, 0.0], [2.854, 2.854, 0.0], [0.0, 0.0, 4.137229], [2.854, 2.854, 4.137229], [2.854, 0.0, 2.068614], [0.0, 2.854, 2.068614], [2.854, 0.0, 6.205843], [0.0, 2.854, 6.205843]]}, "structure_after_relaxing_A": {"symbols": ["O", "O", "O", "O", "O", "O", "O", "O", "O", "O", "O", "O", "Hf", "Hf", "Hf", "Ti", "Ba", "Pb", "Ba", "Pb"], "cell": [[5.708, 0.0, 0.0], [0.0, 5.708, 0.0], [-0.012286, -0.017543, 8.335901]], "positions": [[1.149216, 1.677419, 8.251175], [4.023096, 1.171605, -0.000259], [1.672617, 4.518852, 8.33616], [4.546498, 4.013038, 0.084726], [0.054616, 0.106676, 2.092692], [2.712721, 2.804574, 2.136479], [1.498778, 1.423466, 4.234828], [4.266823, 1.494117, 4.162839], [1.428891, 4.196339, 4.173062], [4.196936, 4.266991, 4.101072], [5.641098, -0.124219, 6.243209], [2.982993, 2.885883, 6.199422], [-0.0, 0.0, -0.0], [2.854, 2.854, 0.0], [-0.006143, -0.008772, 4.16795], [2.847857, 2.845228, 4.16795], [2.876398, -0.021846, 2.14783], [0.144694, 2.774288, 2.12635], [2.819316, 0.004302, 6.188071], [-0.156981, 2.916168, 6.209551]]}}], "superlattice": {"thicknesses_A": {"Ba₀.₅Pb₀.₅Hf₀.₇₅Ti₀.₂₅O₃": 22.9, "KTa₀.₇₅Nb₀.₂₅O₃": 25.8}, "atoms_held": [1, 3, 6, 8, 11, 14, 17, 20, 23, 26, 29, 31, 34, 36, 39, 42, 45, 48, 51, 53, 56, 59, 63, 66, 70, 73, 76, 79, 82, 85, 89, 92, 95, 98, 102, 105, 108, 111, 115, 118], "structure_before_relaxing_A": {"symbols": ["O", "O", "O", "O", "O", "O", "O", "O", "O", "O", "O", "O", "O", "O", "O", "O", "O", "O", "O", "O", "O", "O", "O", "O", "O", "O", "O", "O", "O", "O", "O", "O", "O", "Hf", "Hf", "Hf", "Hf", "Hf", "Hf", "Hf", "Hf", "Ti", "Ti", "Ti", "Ba", "Ba", "Ba", "Pb", "Pb", "Pb", "Ba", "Ba", "Pb", "Pb", "Pb", "O", "O", "O", "O", "O", "O", "O", "O", "O", "O", "O", "O", "O", "O", "O", "O", "O", "O", "O", "O", "O", "O", "O", "O", "O", "O", "O", "O", "O", "O", "O", "O", "O", "O", "O", "O", "O", "O", "O", "Ta", "Ta", "Ta", "Ta", "Ta", "Ta", "Ta", "Ta", "Ta", "Ta", "Nb", "Nb", "Nb", "K", "K", "K", "K", "K", "K", "K", "K", "K", "K", "K", "K", "K"], "cell": [[5.708, 0.0, 0.0], [0.0, 5.708, 0.0], [-0.033783, -0.048191, 48.767156]], "positions": [[1.127719, 1.646771, 48.68243], [1.149216, 1.677419, 8.251175], [1.13693, 1.659876, 16.587076], [4.01081, 1.154062, 8.335642], [3.998524, 1.136519, 16.671543], [1.684903, 4.536395, 0.000259], [1.672617, 4.518852, 8.33616], [1.660331, 4.501309, 16.672061], [4.534212, 3.995495, 8.420627], [4.521926, 3.977952, 16.756528], [0.054616, 0.106676, 2.092692], [0.04233, 0.089133, 10.428593], [0.030044, 0.07159, 18.764494], [2.712721, 2.804574, 2.136479], [2.700435, 2.787031, 10.47238], [2.688149, 2.769488, 18.808281], [1.498778, 1.423466, 4.234828], [1.486492, 1.405923, 12.570729], [1.474206, 1.38838, 20.90663], [4.266823, 1.494117, 4.162839], [4.254537, 1.476574, 12.49874], [4.242251, 1.459031, 20.834641], [1.428891, 4.196339, 4.173062], [1.416605, 4.178796, 12.508963], [1.404319, 4.161253, 20.844864], [4.196936, 4.266991, 4.101072], [4.18465, 4.249448, 12.436973], [4.172364, 4.231905, 20.772874], [5.641098, 5.583781, 6.243209], [5.628812, 5.566238, 14.57911], [2.982993, 2.885883, 6.199422], [2.970707, 2.86834, 14.535323], [2.958421, 2.850797, 22.871224], [0.0, 0.0, 0.0], [5.695714, 5.690457, 8.335901], [5.683428, 5.672914, 16.671802], [2.841714, 2.836457, 8.335901], [2.829428, 2.818914, 16.671802], [5.701857, 5.699228, 4.16795], [5.689571, 5.681685, 12.503851], [5.677285, 5.664142, 20.839752], [2.847857, 2.845228, 4.16795], [2.835571, 2.827685, 12.503851], [2.823285, 2.810142, 20.839752], [2.876398, 5.686154, 2.14783], [2.864112, 5.668611, 10.483731], [2.851826, 5.651068, 18.819632], [0.144694, 2.774288, 2.12635], [0.132408, 2.756745, 10.462251], [0.120122, 2.739202, 18.798152], [2.819316, 0.004302, 6.188071], [2.80703, -0.013241, 14.523972], [5.551019, 2.916168, 6.209551], [5.538733, 2.898625, 14.545452], [5.526447, 2.881082, 22.881353], [1.393452, 1.379019, 24.911662], [1.393452, 1.379035, 32.863486], [1.393454, 1.379051, 40.81531], [4.246971, 1.379014, 24.911703], [4.246972, 1.37903, 32.863527], [4.246973, 1.379046, 40.815351], [4.280757, 1.427253, 1.9e-05], [1.393456, 4.232508, 24.911666], [1.393458, 4.232524, 32.86349], [1.393459, 4.23254, 40.815314], [4.246977, 4.232503, 24.911706], [4.246978, 4.232519, 32.86353], [4.246978, 4.232535, 40.815354], [4.280763, 4.280742, 2.2e-05], [5.67422, 5.65976, 26.898758], [5.674221, 5.659776, 34.850582], [5.674222, 5.659792, 42.802406], [2.820195, 2.805758, 26.899279], [2.820196, 2.805774, 34.851103], [2.820197, 2.80579, 42.802927], [1.391128, 1.376673, 28.887615], [1.39113, 1.376689, 36.839439], [1.39113, 1.376705, 44.791263], [4.249298, 1.376671, 28.887575], [4.2493, 1.376687, 36.839399], [4.2493, 1.376703, 44.791223], [1.391131, 4.234867, 28.887617], [1.391132, 4.234883, 36.839441], [1.391133, 4.234899, 44.791265], [4.249299, 4.234865, 28.887578], [4.2493, 4.234881, 36.839402], [4.249302, 4.234897, 44.791226], [5.674208, 5.659761, 22.92461], [5.674209, 5.659777, 30.876434], [5.67421, 5.659793, 38.828258], [5.674212, 5.659809, 46.780082], [2.820232, 2.805779, 30.875914], [2.820233, 2.805795, 38.827738], [2.820234, 2.805811, 46.779562], [5.674214, 5.659761, 24.911684], [5.674215, 5.659777, 32.863508], [5.674216, 5.659793, 40.815332], [2.820214, 2.805761, 24.911684], [2.820214, 2.805777, 32.863508], [2.820215, 2.805793, 40.815332], [2.854, 2.854, -0.0], [5.674215, 5.659769, 28.887596], [5.674216, 5.659785, 36.83942], [5.674217, 5.659801, 44.791244], [2.820214, 2.805769, 28.887596], [2.820215, 2.805785, 36.83942], [2.820216, 2.805801, 44.791244], [2.820204, 5.659747, 26.903145], [2.820204, 5.659763, 34.854969], [2.820205, 5.659779, 42.806793], [5.674216, 2.805748, 26.90317], [5.674217, 2.805764, 34.854994], [5.674218, 2.80578, 42.806818], [2.820224, 5.659775, 22.920223], [2.820226, 5.659791, 30.872047], [2.820227, 5.659807, 38.823871], [2.820228, 5.659823, 46.775695], [5.674213, 2.805789, 30.872023], [5.674214, 2.805805, 38.823847], [5.674215, 2.805821, 46.775671]]}, "structure_after_relaxing_A": {"symbols": ["O", "O", "O", "O", "O", "O", "O", "O", "O", "O", "O", "O", "O", "O", "O", "O", "O", "O", "O", "O", "O", "O", "O", "O", "O", "O", "O", "O", "O", "O", "O", "O", "O", "Hf", "Hf", "Hf", "Hf", "Hf", "Hf", "Hf", "Hf", "Ti", "Ti", "Ti", "Ba", "Ba", "Ba", "Pb", "Pb", "Pb", "Ba", "Ba", "Pb", "Pb", "Pb", "O", "O", "O", "O", "O", "O", "O", "O", "O", "O", "O", "O", "O", "O", "O", "O", "O", "O", "O", "O", "O", "O", "O", "O", "O", "O", "O", "O", "O", "O", "O", "O", "O", "O", "O", "O", "O", "O", "O", "Ta", "Ta", "Ta", "Ta", "Ta", "Ta", "Ta", "Ta", "Ta", "Ta", "Nb", "Nb", "Nb", "K", "K", "K", "K", "K", "K", "K", "K", "K", "K", "K", "K", "K"], "cell": [[5.708, 0.0, 0.0], [0.0, 5.708, 0.0], [-0.033783, -0.048191, 48.767156]], "positions": [[1.393002, 1.408598, 48.893212], [1.149216, 1.677419, 8.251175], [1.197688, 1.597304, 16.601465], [4.01081, 1.154062, 8.335642], [4.024318, 1.146196, 16.693276], [1.411639, 4.216644, 0.131214], [1.672617, 4.518852, 8.33616], [1.673465, 4.494933, 16.68152], [4.534212, 3.995495, 8.420627], [4.542973, 3.951037, 16.696414], [-0.027943, -0.035574, 2.111423], [0.04233, 0.089133, 10.428593], [-0.032642, -0.122906, 18.785535], [2.723399, 2.843966, 2.134133], [2.700435, 2.787031, 10.47238], [2.954116, 2.829568, 18.828315], [1.412592, 1.44923, 4.180694], [1.486492, 1.405923, 12.570729], [1.50713, 1.409562, 20.815507], [4.179418, 1.463424, 4.180088], [4.254537, 1.476574, 12.49874], [4.298307, 1.463093, 20.869507], [1.355863, 4.178833, 4.139373], [1.416605, 4.178796, 12.508963], [1.488016, 4.192106, 20.83821], [4.12667, 4.275714, 4.169919], [4.18465, 4.249448, 12.436973], [4.30603, 4.156462, 20.850511], [5.688605, 5.636283, 6.243722], [5.628812, 5.566238, 14.57911], [2.714175, 2.870355, 6.189905], [2.970707, 2.86834, 14.535323], [2.93777, 2.818993, 22.91107], [-0.011957, -0.004719, 0.019838], [5.695714, 5.690457, 8.335901], [5.682945, 5.681343, 16.684691], [2.841714, 2.836457, 8.335901], [2.799332, 2.822749, 16.652001], [5.688783, 5.709358, 4.166482], [5.689571, 5.681685, 12.503851], [5.684803, 5.694089, 20.872454], [2.912228, 2.854497, 4.167633], [2.835571, 2.827685, 12.503851], [2.726539, 2.819713, 20.810907], [2.853292, 5.707788, 2.11647], [2.864112, 5.668611, 10.483731], [2.815581, 5.689228, 18.838197], [0.268567, 2.889714, 2.169526], [0.132408, 2.756745, 10.462251], [-0.271881, 2.926226, 18.836797], [2.845281, -0.002637, 6.192599], [2.80703, -0.013241, 14.523972], [5.916554, 2.864618, 6.184468], [5.538733, 2.898625, 14.545452], [5.366293, 2.843987, 22.71259], [1.422245, 1.384484, 24.895649], [1.393452, 1.379035, 32.863486], [1.372476, 1.372336, 40.81129], [4.287324, 1.383996, 24.884818], [4.246972, 1.37903, 32.863527], [4.217388, 1.384243, 40.810878], [4.196691, 1.435784, 0.11289], [1.425124, 4.234116, 24.903707], [1.393458, 4.232524, 32.86349], [1.367154, 4.235074, 40.816781], [4.29095, 4.228668, 24.889054], [4.246978, 4.232519, 32.86353], [4.222181, 4.22187, 40.814767], [4.193672, 4.253426, 0.103912], [5.669287, 5.662688, 26.895873], [5.674221, 5.659776, 34.850582], [5.652204, 5.68101, 42.790399], [2.833176, 2.805627, 26.881667], [2.820196, 2.805774, 34.851103], [2.801286, 2.809172, 42.80415], [1.365505, 1.36916, 28.87976], [1.39113, 1.376689, 36.839439], [1.396104, 1.399858, 44.783721], [4.22377, 1.387476, 28.883453], [4.2493, 1.376687, 36.839399], [4.220962, 1.403875, 44.787953], [1.366447, 4.245698, 28.881065], [1.391132, 4.234883, 36.839441], [1.374668, 4.249961, 44.783986], [4.22323, 4.227056, 28.880453], [4.2493, 4.234881, 36.839402], [4.243263, 4.246187, 44.786255], [5.704572, 5.643524, 22.94695], [5.660311, 5.660003, 30.874572], [5.67421, 5.659793, 38.828258], [5.659377, 5.681916, 46.729786], [2.812563, 2.806474, 30.873234], [2.820233, 2.805795, 38.827738], [2.795449, 2.803812, 46.815132], [5.59249, 5.668605, 24.907625], [5.674215, 5.659777, 32.863508], [5.758345, 5.64694, 40.820461], [2.709089, 2.813026, 24.873326], [2.820214, 2.805777, 32.863508], [2.902437, 2.791269, 40.806229], [2.867564, 2.842454, -0.002453], [5.798377, 5.661336, 28.886927], [5.674216, 5.659785, 36.83942], [5.665007, 5.523752, 44.798307], [2.950367, 2.807244, 28.872072], [2.820215, 2.805785, 36.83942], [2.810546, 2.670565, 44.767986], [2.833188, 5.662414, 26.893372], [2.820204, 5.659763, 34.854969], [2.83584, 5.615909, 42.797052], [5.684704, 2.808509, 26.894072], [5.674217, 2.805764, 34.854994], [5.688113, 2.768483, 42.797044], [2.789868, 5.670218, 22.857551], [2.849716, 5.660668, 30.87808], [2.820227, 5.659807, 38.823871], [2.802333, 5.61463, 46.776242], [5.709134, 2.806684, 30.877346], [5.674214, 2.805805, 38.823847], [5.66823, 2.7659, 46.793197]]}}, "run_times": ["r²SCAN relaxation of a strained layer in the DFT code, 4 runs (20 atoms): 27 to 118 s each on 16 vCPUs (AMD EPYC, Intel Xeon).", "r²SCAN bands and permittivity of a strained layer in the DFT code, 2 runs (20 atoms): 45 to 131 s each on 16 vCPUs (AMD EPYC).", "r²SCAN, HSE06, dielectric-dependent hybrid and spin–orbit levels of a strained layer in the DFT code, 2 runs (20 atoms): 86 to 429 s each on 16 vCPUs (Intel Xeon).", "r²SCAN relaxation of the superlattice (120 atoms): 576 s on 16 vCPUs (Intel Xeon)."]}